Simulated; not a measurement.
{"film": "amorphous InGaZnO₄ of low density (5.53 g/cm³)", "defect": "an oxygen vacancy", "method": "Plane-wave PAW DFT in VASP 6.6.1, with the potentials In_d, Ga_d_GW, Zn, O and H, at 450 eV, in a periodic amorphous cell of about 72 metal atoms, made self-consistent at the one k-point (¼, ¼, ¼). Each run begins with a rough one in PBEsol, which in a charged cell gives a BRMIX warning, as it starts from neutral atoms. Every run is a single point at a structure that r²SCAN relaxed in our DFT code, in a cell that a learned potential had quenched. A defect's structure is a minimum from a search about one site. It needn't be the lowest there, nor its charge the stable one. The cell has one defect for about 100 O, and a uniform background cancels any charge. Its O are matched to the perfect film's by the least movement, which also names any vacant site, and a distance from the defect is from the nearest of that site and its H. The O K edge is the absorption of X-rays by one O's 1s electron, in the dipole approximation, as the mean of three polarisations. The cell is made self-consistent, without spin, with a whole 1s electron or half of one taken from that O and from the cell, in the meta-GGA r²SCAN or LAK. With that density held, the empty levels are found at four special k-points. A line's energy is its level, plus the cost in total energy of the whole hole in the same functional, plus one constant for each method, which puts crystalline ZnO's highest peak at 537.6 eV, the median of seven published spectra, which span 1.1 eV. Lines are Gaussians, 1 eV wide at half height, and there are no vibrations or excitations of a second electron. Everything is for 528 to 548 eV. The edge is where the cross-section first reaches 0.25 Mb, the mean energy is weighted by it, and a peak is a maximum that stands out by 3% of the highest. An initial-state shift is the depth of r²SCAN's 1s level with no hole, less the mean in the perfect cell. For that, the levels of the half of the atoms that lie furthest from the defect are aligned with the perfect cell's. The O is the hydroxyl's, or at a vacancy the one within 4 Å whose level the vacancy changes most, up or down. It's compared with the O at the same site of the perfect film. A film's spectrum would be the mean over all its O. In, Ga and Zn count as bonded to O within 2.65, 2.35 and 2.5 Å, and to H within 2.45, 2.2 and 2.25, and H to O within 1.3.", "film's_making": "The film is modelled by 8 cubic, periodic and stoichiometric cells of 168 atoms, with no surface and no hydrogen of their own. A learned potential cooled each from a melt, at 10 K/ps from 1,900 to 700 K, in a swollen box that it then released, which left it less dense, with wider voids. r²SCAN relaxed the cells to zero pressure, though a cube keeps a shear stress of about 1 GPa, and aged them: it put a vacancy (neutral, and +2) or a proton at each O, or a hydride beside each metal atom, relaxed, undid that and relaxed again, and kept any form that was over 0.04 eV lower with no O–O or metal–metal bond. A wider search can still find lower ones. A sputtered or ALD film isn't made so, and its structure may differ.", "known_errors": "At three sites in r²SCAN with a whole hole, a 3×3×3 mesh in place of the four k-points changed the cross-section by 1% on average, and moved the edge and peaks by at most 0.1 eV, though a faint peak can come or go. No larger cell was tried, and no second code has repeated a spectrum.", "lab_check": "Six measured peaks of crystalline β-Ga₂O₃, In₂O₃ and Mg(OH)₂ were compared with our nearest ones. On the scale that we had fixed beforehand, from the highest peaks of ZnO and MgO, r²SCAN's with a whole hole were 1.0 eV off on average, or 30% of the peaks' spacing, which misses our bar of 15%. That matched different peaks of MgO, so after seeing the spectra we set the scale here on ZnO alone. On it the miss is 0.5 eV (15%) with a whole hole in either functional, which is no fresh test. Half a hole does as well on the oxides, but gives no separate first peak in the hydroxide. The heights weren't checked, and we found no measured spectrum of a film like these or of a defect.", "series": "O K edges: oxygen vacancies in amorphous InGaZnO₄ of low density (5.53 g/cm³)", "cell": {"name": "cell 6, site 156", "atoms_with_no_defect": "In24 Ga24 Zn24 O96", "side_Å": 13.27, "film's_density_g/cm³": 5.53}, "charge": "0", "metals_about_the_vacant_site_in_the_perfect_film": "In3Zn", "atoms_within_4_Å_of_the_defect_or_described_below,_by_their_numbers_in_this_cell,_xyz_in_Å": "the vacant site: 0.00 0.00 0.00; In 23: 0.83 1.02 -1.04; O 131: -1.21 1.51 -0.59; Zn 61: 1.14 -1.51 -0.74; In 22: -0.62 -1.70 1.70; O 133: -0.59 -2.49 -0.26; O 101: 1.61 1.97 0.79; In 5: -2.54 1.05 0.86; In 19: 0.46 1.51 2.45; O 94: 1.53 -2.27 1.14; O 107: -2.50 -0.88 1.52; O 117: 0.27 -0.43 3.05; O 142: -1.46 2.38 2.08; O 113: 3.05 1.01 -1.61; Zn 58: -1.59 2.32 -2.23; O 85: 0.36 2.31 -2.80; Ga 47: -2.05 -2.70 -1.35; Zn 56: 3.54 1.25 0.31; O 73: 1.86 -2.15 -2.47; O 162: -3.08 -1.31 -1.97; O 95: -0.67 -0.94 -3.78", "about_this_form": ["In r²SCAN this form's highest filled level lies 0.3 to 0.7 eV under the conduction edge. "], "O": "atom 142", "is": "the most changed O within 4 Å", "neighbours_(and_how_many_O_each_metal_has)": "Ga at 1.84 Å (4 O), In at 2.10 Å (4 O), In at 2.14 Å (4 O)", "from_the_defect_Å": 3.48, "in_the_perfect_film": "Ga at 1.86 Å (4 O), In at 2.10 Å (4 O), In at 2.14 Å (5 O)", "moved_from_there_Å": 0.17, "initial-state_shift_in_r²SCAN_eV": 0.47, "of_which_the_change_from_the_perfect_film_eV": 0.5, "absorption_in_the_perfect_film": {"cross-section_in_Mb_at_every_0.5_eV_from_528_eV": {"r²SCAN, whole hole": "0.00 0.00 0.00 0.00 0.00 0.03 0.09 0.18 0.34 0.57 0.80 0.93 1.03 1.18 1.05 0.88 0.83 0.73 0.66 0.66 0.67 0.56 0.44 0.39 0.38 0.36 0.34 0.31 0.30 0.31 0.31 0.33 0.34 0.33 0.34 0.35 0.36 0.39 0.42 0.45 0.48", "r²SCAN, half a hole": "0.00 0.00 0.00 0.00 0.02 0.06 0.12 0.22 0.33 0.49 0.64 0.67 0.86 1.16 1.26 1.24 1.18 1.02 0.92 0.93 0.86 0.70 0.58 0.55 0.53 0.47 0.41 0.38 0.38 0.37 0.37 0.37 0.38 0.38 0.38 0.38 0.41 0.44 0.47 0.50 0.48", "LAK, whole hole": "0.00 0.00 0.00 0.00 0.01 0.03 0.09 0.18 0.37 0.59 0.79 0.92 1.08 1.24 1.07 0.87 0.75 0.64 0.63 0.67 0.64 0.51 0.40 0.35 0.35 0.33 0.31 0.29 0.29 0.29 0.31 0.34 0.34 0.33 0.33 0.35 0.37 0.40 0.41 0.44 0.46"}, "peaks_in_eV_(and_Mb)": {"r²SCAN, whole hole": "534.5 (1.18)", "r²SCAN, half a hole": "535.0 (1.26)", "LAK, whole hole": "534.5 (1.24), 537.6 (0.67)"}, "edge_eV": {"r²SCAN, whole hole": 531.75, "r²SCAN, half a hole": 531.64, "LAK, whole hole": 531.71}, "mean_energy_eV": {"r²SCAN, whole hole": 538.24, "r²SCAN, half a hole": 538.45, "LAK, whole hole": 538.19}}, "absorption_with_the_defect": {"cross-section_in_Mb_at_every_0.5_eV_from_528_eV": {"r²SCAN, whole hole": "0.00 0.00 0.00 0.00 0.00 0.01 0.05 0.17 0.45 0.81 0.94 0.91 0.88 0.90 0.88 0.87 0.87 0.76 0.63 0.55 0.52 0.56 0.55 0.48 0.45 0.47 0.45 0.39 0.35 0.33 0.33 0.34 0.34 0.31 0.30 0.33 0.38 0.43 0.45 0.45 0.43", "r²SCAN, half a hole": "0.00 0.00 0.00 0.00 0.00 0.02 0.09 0.26 0.47 0.69 0.79 0.81 0.82 0.90 1.02 1.17 1.20 1.04 0.81 0.67 0.68 0.72 0.68 0.61 0.61 0.61 0.54 0.48 0.43 0.41 0.40 0.39 0.37 0.34 0.35 0.40 0.44 0.49 0.50 0.48 0.46", "LAK, whole hole": "0.00 0.00 0.00 0.00 0.00 0.01 0.06 0.20 0.52 0.84 0.89 0.88 0.88 0.90 0.88 0.88 0.85 0.70 0.55 0.51 0.53 0.55 0.50 0.44 0.42 0.45 0.42 0.36 0.32 0.32 0.33 0.35 0.34 0.31 0.31 0.34 0.39 0.43 0.44 0.43 0.42"}, "peaks_in_eV_(and_Mb)": {"r²SCAN, whole hole": "533.0 (0.94), 534.7 (0.90), 538.7 (0.57)", "r²SCAN, half a hole": "535.8 (1.21), 538.5 (0.72), 546.9 (0.50)", "LAK, whole hole": "534.5 (0.90), 538.4 (0.55), 540.6 (0.45), 543.5 (0.35)"}, "edge_eV": {"r²SCAN, whole hole": 531.69, "r²SCAN, half a hole": 531.48, "LAK, whole hole": 531.61}, "mean_energy_eV": {"r²SCAN, whole hole": 538.34, "r²SCAN, half a hole": 538.51, "LAK, whole hole": 538.28}}, "change_from_the_perfect_film_eV": {"edge": {"r²SCAN, whole hole": -0.07, "r²SCAN, half a hole": -0.17, "LAK, whole hole": -0.1}, "mean energy": {"r²SCAN, whole hole": 0.1, "r²SCAN, half a hole": 0.07, "LAK, whole hole": 0.08}}, "run_times": ["r²SCAN ground state, with core levels and field gradients, in VASP, 2 runs (167 to 168 atoms): 636 to 847 s each on 16 vCPUs (AMD EPYC, Intel Xeon).", "r²SCAN single point with a core hole, and its absorption at that density, in VASP, 2 runs (167 to 168 atoms): 1,536 to 2,416 s each on 16 vCPUs (AMD EPYC).", "r²SCAN single point with half a core hole, and its absorption at that density, in VASP, 2 runs (167 to 168 atoms): 2,135 to 2,992 s each on 16 vCPUs (AMD EPYC).", "LAK single point with a core hole, and its absorption at that density, in VASP, 2 runs (167 to 168 atoms): 2,311 to 2,377 s each on 16 vCPUs (AMD EPYC, Intel Xeon).", "LAK ground state, with core levels and field gradients, in VASP, 2 runs (167 to 168 atoms): 924 to 1,070 s each on 16 vCPUs (AMD EPYC)."]}